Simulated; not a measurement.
{"material": "amorphous Si₅₈C₄₂ at 2.380 g/cm³", "family": "covalent amorphous films", "design": {"base": "Si", "second": "C", "second_percent": 42, "third": null, "third_percent": 0, "fourth": null, "fourth_percent": 0, "packing": 94}, "nominal_atomic_percent": {"C": 42.0, "Si": 58.0}, "method": "One cell of this glass, which learned potentials quenched from the melt and DFT then relaxed. One cell's values scatter about the glass's. Springs hindered gas molecules from forming while it was hot, and where there is Si they also hinder any O from bonding to C or H. The density is an input. So fast a quench leaves far more dangling bonds than a real film has, and the composition may really crystallise or unmix. VASP then calculated the cells in r²SCAN+rVV10 at one k-point, without spin. A cell counts as relaxed if no force is over 0.15 eV/Å. A learned potential proposes how the ions follow a strain or a field, and directions in which it slides are pinned. That can leave one cell's modulus a fifth too high. The moduli are Voigt's averages, an upper bound. Neighbours are counted within 0.4 Å of the sum of their covalent radii but not across four-membered rings, and their means are over the atoms other than hydrogen. The mean bond length averages each kind of bond's median, and leaves out bonds to hydrogen. The formation energy is from the elements' crystals and molecules, whose runs had their own cutoff and k-meshes, with no correction. The electrons' responses are plain r²SCAN's. The spectrum is of independent electrons on a finer mesh, with the empty bands raised by HSE06's shift. The index is at 633 nm, from ε∞ in a finite field, with that spectrum's dispersion. A defect's absorption can pull a cell's index below √ε∞.", "check_against_measurements": {"summary": "Against measurements on deposited films, at their measured densities, this method's mean error, and its root-mean-square error in a change, were: Young's modulus 15% high and 31% (9 cases, and 4 with no value); index 31% high and 76% (10 cases, and 7 with no value); dielectric constant κ 4% low and 23% (13 cases, and 1 with no value). Over amorphous materials of all sorts, they were 1% high and 2% for 50 bond lengths, and 1% high and 13% for 53 coordination numbers. The index did no better than predicting no change. No formation energy or thermal conductivity was compared.", "properties": {"Young's modulus": {"bar": "missed, with an error in a change of 31%, against a bar of 22% and 143% for predicting no change", "least_change_taken_as_resolved": "37%"}, "dielectric constant κ": {"bar": "missed, with an error in a change of 23%, against a bar of 15% and 40% for predicting no change", "least_change_taken_as_resolved": "27%"}, "mean bond length": {"bar": "missed, with an error in a change of 2.7% among films, against a bar of 2% and 22% for predicting no change", "least_change_taken_as_resolved": "4%"}, "mean coordination number": {"bar": "missed, with an error in a change of 13% (15% among films), against a bar of 10% and 69% for predicting no change", "least_change_taken_as_resolved": "17%"}}, "failed": {"refractive index": "an error in a change of 76%, against a bar of 3.5% and 18% for predicting no change"}}, "atoms_in_the_cell": {"C": 42, "Si": 58}, "density_g_per_cm3": 2.38, "youngs_modulus_gpa": 175.412, "mean_coordination": 3.9, "mean_bond_length_angstrom": 1.997, "formation_energy_ev_per_atom": 0.271, "pressure_gpa": -6.148, "static_dielectric_constant": 15.966, "refractive_index": 3.031, "bulk_modulus_gpa": 87.436, "shear_modulus_gpa": 75.243, "electronic_dielectric_constant": 10.502, "hse06_gap_between_levels_at_gamma_ev": 0.75, "failures": [], "structure_from_the_learned_potential": {"cubic_cell_side_angstrom": 11.418, "positions_angstrom": {"C": [[0.971, 6.791, 7.974], [2.204, 1.819, 3.862], [7.862, 4.081, 0.783], [7.637, 10.226, 3.765], [10.64, 2.884, 4.794], [7.602, 2.573, 3.41], [4.939, 6.246, 5.281], [0.711, 4.636, 2.974], [5.549, 8.174, 2.791], [5.118, 0.701, 3.542], [1.433, 2.497, 7.336], [9.876, 0.32, 4.275], [3.564, 5.639, 2.857], [10.432, 8.92, 5.187], [8.352, 10.104, 6.902], [8.145, 5.559, 9.988], [2.05, 4.659, 5.382], [2.271, 8.899, 6.151], [11.205, 9.559, 8.158], [5.6, 9.682, 5.619], [3.785, 0.526, 6.461], [10.063, 1.19, 7.409], [9.288, 5.075, 3.114], [9.194, 2.489, 10.252], [7.694, 4.362, 5.633], [1.105, 7.381, 3.522], [10.116, 2.437, 1.804], [6.394, 5.356, 2.963], [7.878, 7.308, 4.574], [6.951, 0.866, 8.656], [0.814, 0.017, 5.836], [6.881, 1.188, 5.941], [9.281, 7.245, 7.634], [6.325, 7.524, 7.767], [8.476, 9.445, 9.851], [10.872, 4.489, 8.555], [4.831, 3.27, 5.135], [10.555, 5.877, 5.615], [10.527, 5.193, 0.236], [2.914, 10.261, 3.96], [7.409, 0.793, 1.173], [8.132, 7.296, 1.23]], "Si": [[1.512, 0.037, 4.127], [4.818, 9.294, 1.362], [10.93, 10.889, 2.831], [4.26, 7.192, 3.723], [6.642, 8.728, 4.196], [9.457, 1.979, 3.522], [8.721, 5.788, 0.287], [6.786, 4.349, 10.712], [9.552, 4.476, 4.935], [8.305, 10.689, 2.013], [5.492, 1.261, 7.303], [11.238, 2.667, 8.144], [3.869, 11.042, 2.563], [6.553, 9.302, 7.278], [0.749, 6.116, 11.271], [6.358, 6.836, 1.778], [9.369, 9.066, 8.245], [6.964, 10.527, 9.448], [1.789, 5.985, 2.244], [10.594, 4.322, 1.977], [2.407, 1.552, 1.969], [2.549, 7.702, 7.539], [7.169, 4.333, 7.455], [10.918, 8.406, 3.429], [9.753, 4.339, 10.025], [3.929, 1.66, 4.74], [9.41, 7.42, 5.743], [3.735, 10.177, 5.703], [8.983, 6.976, 2.969], [7.72, 6.431, 8.343], [2.396, 4.011, 7.2], [8.613, 2.351, 0.607], [6.291, 1.7, 2.406], [1.085, 3.32, 4.262], [10.761, 6.061, 7.469], [0.449, 9.633, 6.328], [9.056, 10.238, 5.05], [7.573, 2.544, 9.202], [6.718, 5.803, 4.746], [1.239, 5.225, 8.976], [11.305, 11.406, 8.484], [1.944, 0.808, 7.123], [6.763, 2.847, 5.036], [8.207, 9.025, 0.197], [4.826, 6.823, 7.042], [8.21, 0.57, 7.241], [7.724, 4.232, 2.572], [2.447, 8.457, 4.284], [4.823, 3.557, 7.08], [3.802, 4.826, 4.638], [6.336, 11.259, 4.722], [0.045, 1.258, 1.156], [10.77, 1.199, 5.692], [4.938, 4.784, 1.839], [10.846, 1.459, 10.227], [6.379, 10.731, 0.31], [0.904, 8.268, 9.209], [0.71, 5.816, 4.577]]}}, "structure_relaxed_by_dft": {"cubic_cell_side_angstrom": 11.418, "positions_angstrom": {"C": [[0.946, 6.782, 7.981], [2.232, 1.838, 3.907], [7.849, 4.116, 0.782], [7.627, 10.239, 3.763], [10.629, 2.885, 4.785], [7.601, 2.587, 3.414], [4.946, 6.248, 5.283], [0.723, 4.621, 2.973], [5.54, 8.171, 2.758], [5.102, 0.701, 3.539], [1.435, 2.508, 7.323], [9.92, 0.305, 4.203], [3.574, 5.627, 2.834], [10.446, 8.92, 5.183], [8.369, 10.118, 6.892], [8.129, 5.595, 9.992], [2.058, 4.672, 5.383], [2.275, 8.899, 6.177], [11.213, 9.551, 8.175], [5.609, 9.685, 5.627], [3.8, 0.526, 6.479], [10.076, 1.185, 7.403], [9.295, 5.082, 3.114], [9.176, 2.502, 10.242], [7.708, 4.367, 5.651], [1.128, 7.377, 3.513], [10.077, 2.456, 1.784], [6.397, 5.357, 2.976], [7.886, 7.321, 4.572], [6.942, 0.893, 8.654], [0.823, 0.017, 5.832], [6.89, 1.198, 5.931], [9.277, 7.247, 7.623], [6.341, 7.543, 7.729], [8.456, 9.453, 9.832], [10.865, 4.496, 8.552], [4.848, 3.277, 5.144], [10.559, 5.892, 5.602], [10.548, 5.205, 0.233], [2.969, 10.223, 4.014], [7.346, 0.816, 1.137], [8.148, 7.319, 1.225]], "Si": [[1.567, 11.409, 4.164], [4.712, 9.245, 1.261], [11.012, 10.882, 2.791], [4.273, 7.176, 3.708], [6.634, 8.733, 4.187], [9.471, 1.984, 3.501], [8.747, 5.808, 0.289], [6.785, 4.409, 10.719], [9.556, 4.485, 4.94], [8.264, 10.711, 1.994], [5.504, 1.262, 7.296], [11.245, 2.678, 8.139], [3.908, 10.951, 2.583], [6.579, 9.332, 7.286], [0.773, 6.156, 11.247], [6.406, 6.83, 1.827], [9.381, 9.063, 8.236], [6.943, 10.549, 9.451], [1.796, 5.977, 2.24], [10.601, 4.33, 1.975], [2.16, 1.24, 2.114], [2.527, 7.688, 7.57], [7.163, 4.351, 7.47], [10.949, 8.415, 3.419], [9.756, 4.355, 10.03], [3.947, 1.66, 4.765], [9.41, 7.421, 5.745], [3.753, 10.171, 5.741], [8.99, 6.982, 2.976], [7.71, 6.455, 8.333], [2.391, 4.03, 7.207], [8.579, 2.381, 0.587], [6.334, 1.651, 2.457], [1.087, 3.324, 4.276], [10.748, 6.062, 7.456], [0.451, 9.626, 6.336], [9.07, 10.234, 5.033], [7.565, 2.563, 9.191], [6.736, 5.812, 4.771], [1.244, 5.224, 8.972], [11.333, 11.394, 8.5], [1.947, 0.806, 7.147], [6.772, 2.865, 5.04], [8.179, 9.052, 0.175], [4.844, 6.906, 7.005], [8.219, 0.581, 7.234], [7.738, 4.253, 2.576], [2.459, 8.437, 4.321], [4.818, 3.549, 7.095], [3.804, 4.818, 4.633], [6.337, 11.257, 4.734], [11.342, 1.23, 1.112], [10.784, 1.199, 5.67], [4.967, 4.736, 1.885], [10.802, 1.442, 10.187], [6.316, 10.735, 0.301], [0.899, 8.242, 9.199], [0.709, 5.811, 4.569]]}}, "run_times": ["melt and quenches on learned NEPs in LAMMPS, and an anneal on PET-MAD-S 1.6, 6 runs (100 atoms): 2,795 to 4,989 s each on 4 vCPUs (AMD EPYC, Intel Xeon).", "r²SCAN+rVV10 relaxation in VASP, 6 runs (100 atoms): 282 to 886 s each on 16 vCPUs (AMD EPYC, Intel Xeon).", "r²SCAN response to a field in VASP, with no result, 2 runs: 85 to 86 s each on 16 vCPUs (AMD EPYC).", "r²SCAN+rVV10 elastic constants in VASP, 6 runs (100 atoms): 726 to 980 s each on 16 vCPUs (AMD EPYC, Intel Xeon).", "HSE06 levels in VASP, 4 runs (100 atoms): 106 to 663 s each on 16 vCPUs (AMD EPYC).", "r²SCAN optical spectrum in VASP, 4 runs (100 atoms): 287 to 755 s each on 16 vCPUs (AMD EPYC, Intel Xeon).", "r²SCAN response to a field in VASP, 2 runs (100 atoms): 2,360 to 3,613 s each on 16 vCPUs (AMD EPYC).", "r²SCAN+rVV10 force constants in VASP, 2 runs (100 atoms): 511 to 527 s each on 16 vCPUs (Intel Xeon)."]}